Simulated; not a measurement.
{"formula": "BN", "crystal": "cubic BN", "space_group": "F-43m", "property": "how much a point defect lowers the lattice thermal conductivity", "of": {"defect": "Co on B's site", "site": "4a (0, 0, 0)", "charge": -1, "unpaired_electrons": 3, "guest's_distance_from_that_site_in_r²SCAN_Å": 0.0, "masses_amu": {"Co": 58.9, "B": 10.8}, "1e20_per_cm3_as_percent_of_the_atoms": 0.059}, "series": ["Defects on B's site in cubic BN, at a charge of −1, as scatterers of heat", "Co on B's site in cubic BN, at each charge, as a scatterer of heat", "Co on B's site in different crystals, at a charge of −1, as a scatterer of heat"], "method": {"programs": "VASP 6.6.1 for the forces, phono3py 4.13 for three-phonon scattering and the Boltzmann equation, FourPhonon 1.3 for four-phonon scattering, and our own scripts for the sum over the three lowest branches, isotope scattering (by Tamura's formula), relaxations, force constants and T-matrix", "steps": ["The defect's spin and starting structure were taken from a separate search of ours in VASP, among several structures. By that search's energies in r²SCAN, set against HSE06's band edges, this is its stable charge for Fermi levels from 2.67 to 5.79 eV above the valence-band top, in a gap of 5.79 eV.", "It was relaxed in r²SCAN in supercells of 64 and 216 sites, and from r²SCAN's structure in HSE06 and in PBEsol in 64, each at that method's own lattice constants, in a uniform background charge, with its spin held. Since one k-point can distort a defect in the small supercell, r²SCAN relaxed it there with 4 symmetric ones, and the force that one alone then leaves was taken out of the other two methods' relaxations. Its distances and stretching constants are given for the large supercell in r²SCAN, and for the small one in the other two. ", "In each of those, force constants were calculated for the guest and its first neighbours, and for any far-moved or spin-bearing atoms and their neighbours, by moves of ±0.02 Å, with symmetry used for equivalent atoms. In r²SCAN's small supercell that was done for the nearest 17 atoms, out to about the second neighbours, and every method takes the outer ones' part from there. HSE06 and PBEsol take the change from the small supercell to the large one from r²SCAN. Further out, to about 7 Å, the change in the force constants comes from the defect's strain and the pure crystal's third-order constants.", "Each phonon's rate of scattering is the T-matrix's, which holds to all orders for one defect in an endless crystal (after Mingo and others, 2010). It's averaged over the defect's orientations, multiplied by the concentration, and added to the phonon's other rates. A rate that is given for a frequency is a weighted mean over the phonons within about 12% of it, each scaled to it as the fourth power (or within about 20% and as the square, for the pure crystal's). So near a sharp resonance it can be far from the rate at that very frequency. Mass and bonds interfere, so their separate parts don't add up to the whole. A resonance here is a frequency at which one scattering channel's phase shift rises through an odd multiple of π/2, where that channel scatters as strongly as it can. It may be sharp or very broad, and is counted only if the shift goes on by at least 0.1π before it falls back. The shifts are found with the crystal's spectrum smoothed over about 0.2% of its highest frequency, so a resonance that needs a sharper feature of that spectrum, such as a flat band's edge, isn't counted. In 200 tests on coarser grids of frequencies and wavevectors, 96% gave the same result within 3%. In the others the lowest resonance moved by up to 60%, or was found on only one grid.", "The pure crystal was relaxed in each method, at 0 K and with no thermal expansion. HSE06's was relaxed in r²SCAN with the hybrid's change in the forces and stress added, as found in a supercell of 64 atoms.", "Its harmonic force constants come from moving each atom by ±0.02 Å, in r²SCAN in a supercell of 216 atoms. HSE06's and PBEsol's are those, plus the method's own difference from r²SCAN in 64 atoms. Each supercell has one k-point, away from Γ, and a cutoff of 420 eV. The dipoles' long-range part has VASP's Born charges in PBEsol, and the electronic permittivity in r²SCAN from our DFT code. It's multiplied by 0.97 in HSE06 and 0.83 in PBEsol, as fitted to their distant force constants.", "Its third- and fourth-order constants were fitted to the forces in small, randomly shaken supercells, in r²SCAN and in PBEsol. HSE06 has no fit of its own. It takes r²SCAN's, with the third order multiplied by 1.06, the ratio of the two methods' cubic forces in one shaken supercell.", "The conductivity is the lattice's alone, with three-phonon, four-phonon and natural isotope scattering, and is a mean over directions unless one is named. Relaxation times were summed over a mesh of 29,791 wavevectors, except in the three lowest branches, which our own script summed over 6,000 distinct ones that crowd towards Γ. There the three- and four-phonon rates are interpolated, with the three-phonon ones near Γ calculated on meshes two and four times as fine. For longer waves than were calculated, both are taken to fall as the square of the frequency. What the full solution of the Boltzmann equation adds to the relaxation times' result was taken from a mesh of 9,261 wavevectors, and the tunnelling between branches was added."], "known_error": "This method missed our pass mark against measurements at 300 K. For 11 impurities that give few free carriers, r²SCAN's added thermal resistivity is typically off by a factor of 1.6, either way, where the mark was 1.5. The worst three are off by 2.5 to 3, and the conductivity itself typically by 22%. Of 21 pairs of their samples that differ clearly, 15 are in the right order. A twelfth impurity gave no result. It's much worse for dopants that give free carriers. For five in Si, 3C-SiC and GaN, the measured added resistivity is typically four times r²SCAN's, and can be far more, probably because the carriers' own scattering is left out. So these values aren't those of a crystal with that many free carriers. The change in the force constants is cut off beyond the nearest atoms, in every method alike. Against r²SCAN's own forces for a frozen sound wave, on ten dopants, that put the bonds' part of the scattering off by about 10% in the middle of the acoustic band, and by a typical factor of 1.5 (2.7 at worst) at the lowest frequencies tested, either way. Against published calculations of 12 defects, r²SCAN's added resistivity is within 40% for nine. For three shallow dopants it's about two to four times smaller than theirs, which we haven't explained."}, "results": {"r²SCAN": {"mean_conductivity_at_300_K_without_free_carriers_W_per_m_K": {"pure": 788, "1e17 per cm³": 784, "1e18 per cm³": 758, "1e19 per cm³": 629, "1e20 per cm³": 329, "1e21 per cm³": 105}, "defects_per_cm3_that_lower_it_by": {"a tenth": 3.5e+18, "half": 6.3e+19}, "with_1e20_defects_per_cm3": {"fall_at_300_K_percent": 58, "added_thermal_resistivity_at_300_K_m_K_per_kW": 1.8, "conductivity_at_300_K_with_part_of_the_scattering_W_per_m_K": {"the change of mass alone": 352, "the change of the bonds alone": 451}, "other_conductivities_W_per_m_K": {"at 200 K": {"pure": 1530, "with_defects": 492}, "at 400 K": {"pure": 588, "with_defects": 291}, "at 600 K": {"pure": 414, "with_defects": 248}, "with boundaries that limit free paths to 20 nm, at 300 K": {"pure": 67.5, "with_defects": 55.6}, "with boundaries that limit free paths to 100 nm, at 300 K": {"pure": 216, "with_defects": 133}, "with boundaries that limit free paths to 1000 nm, at 300 K": {"pure": 535, "with_defects": 224}}, "below_which_half_of_the_heat_is_carried_by_relaxation_times_at_300_K": {"frequency_THz": {"pure": 11}, "free_path_nm": {"pure": 270}}, "mean_scattering_rates_of_phonons_at_300_K_per_ns": {"3 THz": {"by_the_defects": 0.58, "by_their_mass_alone": 0.4, "by_their_bonds_alone": 0.088, "in_the_pure_crystal": 5.4}, "4 THz": {"by_the_defects": 2.6, "by_their_mass_alone": 1.5, "by_their_bonds_alone": 0.29, "in_the_pure_crystal": 9.0}, "6 THz": {"by_the_defects": 76, "by_their_mass_alone": 15, "by_their_bonds_alone": 1.7, "in_the_pure_crystal": 19}, "8 THz": {"by_the_defects": 400, "by_their_mass_alone": 160, "by_their_bonds_alone": 7.4, "in_the_pure_crystal": 27}, "12 THz": {"by_the_defects": 75, "by_their_mass_alone": 140, "by_their_bonds_alone": 120, "in_the_pure_crystal": 39}, "16 THz": {"by_the_defects": 110, "by_their_mass_alone": 68, "by_their_bonds_alone": 130, "in_the_pure_crystal": 69}}}, "lowest_resonance": {"frequency_THz": 7.3}, "the_guest's_neighbours": [{"to": "4 N", "distance_Å": 1.81, "stretching_constant_eV_per_Å2": 19.3}], "B's_neighbours_in_the_pure_crystal": [{"to": "4 N", "distance_Å": 1.56, "stretching_constant_eV_per_Å2": 9.3}], "principal_stiffnesses_against_moving_that_atom_alone_eV_per_Å2": {"Co": [31.0, 31.0, 31.0], "B in the pure crystal": [33.1, 33.1, 33.1]}}, "HSE06": {"mean_conductivity_at_300_K_without_free_carriers_W_per_m_K": {"pure": 879, "1e17 per cm³": 874, "1e18 per cm³": 841, "1e19 per cm³": 689, "1e20 per cm³": 354, "1e21 per cm³": 115}, "defects_per_cm3_that_lower_it_by": {"a tenth": 3e+18, "half": 5.8e+19}, "with_1e20_defects_per_cm3": {"fall_at_300_K_percent": 60, "added_thermal_resistivity_at_300_K_m_K_per_kW": 1.7, "conductivity_at_300_K_with_part_of_the_scattering_W_per_m_K": {"the change of mass alone": 381, "the change of the bonds alone": 493}, "other_conductivities_W_per_m_K": {"at 200 K": {"pure": 1720, "with_defects": 538}, "at 400 K": {"pure": 651, "with_defects": 313}, "at 600 K": {"pure": 460, "with_defects": 269}, "with boundaries that limit free paths to 20 nm, at 300 K": {"pure": 69.4, "with_defects": 57.3}, "with boundaries that limit free paths to 100 nm, at 300 K": {"pure": 226, "with_defects": 138}, "with boundaries that limit free paths to 1000 nm, at 300 K": {"pure": 579, "with_defects": 235}}, "below_which_half_of_the_heat_is_carried_by_relaxation_times_at_300_K": {"frequency_THz": {"pure": 11}, "free_path_nm": {"pure": 310}}, "mean_scattering_rates_of_phonons_at_300_K_per_ns": {"3 THz": {"by_the_defects": 0.57, "by_their_mass_alone": 0.38, "by_their_bonds_alone": 0.094, "in_the_pure_crystal": 4.7}, "4 THz": {"by_the_defects": 2.6, "by_their_mass_alone": 1.4, "by_their_bonds_alone": 0.31, "in_the_pure_crystal": 8.4}, "6 THz": {"by_the_defects": 71, "by_their_mass_alone": 13, "by_their_bonds_alone": 1.8, "in_the_pure_crystal": 16}, "8 THz": {"by_the_defects": 430, "by_their_mass_alone": 140, "by_their_bonds_alone": 7.9, "in_the_pure_crystal": 23}, "12 THz": {"by_the_defects": 76, "by_their_mass_alone": 160, "by_their_bonds_alone": 130, "in_the_pure_crystal": 35}, "16 THz": {"by_the_defects": 110, "by_their_mass_alone": 69, "by_their_bonds_alone": 130, "in_the_pure_crystal": 65}}}, "lowest_resonance": {"frequency_THz": 7.3}, "the_guest's_neighbours": [{"to": "4 N", "distance_Å": 1.8, "stretching_constant_eV_per_Å2": 21.2}], "B's_neighbours_in_the_pure_crystal": [{"to": "4 N", "distance_Å": 1.56, "stretching_constant_eV_per_Å2": 10.5}], "principal_stiffnesses_against_moving_that_atom_alone_eV_per_Å2": {"Co": [32.5, 32.5, 32.5], "B in the pure crystal": [34.8, 34.8, 34.8]}}, "PBEsol": {"mean_conductivity_at_300_K_without_free_carriers_W_per_m_K": {"pure": 844, "1e17 per cm³": 840, "1e18 per cm³": 809, "1e19 per cm³": 668, "1e20 per cm³": 345, "1e21 per cm³": 111}, "defects_per_cm3_that_lower_it_by": {"a tenth": 3.2e+18, "half": 6e+19}, "with_1e20_defects_per_cm3": {"fall_at_300_K_percent": 59, "added_thermal_resistivity_at_300_K_m_K_per_kW": 1.7, "conductivity_at_300_K_with_part_of_the_scattering_W_per_m_K": {"the change of mass alone": 367, "the change of the bonds alone": 479}, "other_conductivities_W_per_m_K": {"at 200 K": {"pure": 1640, "with_defects": 520}, "at 400 K": {"pure": 626, "with_defects": 304}, "at 600 K": {"pure": 436, "with_defects": 257}, "with boundaries that limit free paths to 20 nm, at 300 K": {"pure": 69.5, "with_defects": 57.3}, "with boundaries that limit free paths to 100 nm, at 300 K": {"pure": 225, "with_defects": 138}, "with boundaries that limit free paths to 1000 nm, at 300 K": {"pure": 566, "with_defects": 234}}, "below_which_half_of_the_heat_is_carried_by_relaxation_times_at_300_K": {"frequency_THz": {"pure": 11}, "free_path_nm": {"pure": 290}}, "mean_scattering_rates_of_phonons_at_300_K_per_ns": {"3 THz": {"by_the_defects": 0.63, "by_their_mass_alone": 0.42, "by_their_bonds_alone": 0.088, "in_the_pure_crystal": 5.2}, "4 THz": {"by_the_defects": 3.0, "by_their_mass_alone": 1.6, "by_their_bonds_alone": 0.29, "in_the_pure_crystal": 9.2}, "6 THz": {"by_the_defects": 120, "by_their_mass_alone": 16, "by_their_bonds_alone": 1.8, "in_the_pure_crystal": 17}, "8 THz": {"by_the_defects": 250, "by_their_mass_alone": 170, "by_their_bonds_alone": 8.0, "in_the_pure_crystal": 23}, "12 THz": {"by_the_defects": 70, "by_their_mass_alone": 130, "by_their_bonds_alone": 150, "in_the_pure_crystal": 37}, "16 THz": {"by_the_defects": 110, "by_their_mass_alone": 70, "by_their_bonds_alone": 130, "in_the_pure_crystal": 69}}}, "lowest_resonance": {"frequency_THz": 6.9}, "the_guest's_neighbours": [{"to": "4 N", "distance_Å": 1.8, "stretching_constant_eV_per_Å2": 19.7}], "B's_neighbours_in_the_pure_crystal": [{"to": "4 N", "distance_Å": 1.56, "stretching_constant_eV_per_Å2": 10.0}], "principal_stiffnesses_against_moving_that_atom_alone_eV_per_Å2": {"Co": [29.1, 29.1, 29.8], "B in the pure crystal": [33.0, 33.0, 33.0]}}}, "agreement": "At 300 K, 1e20 of these defects per cm³ lower the mean conductivity by 58% in r²SCAN, 60% in HSE06 and 59% in PBEsol. So the methods agree closely on the added resistivity, whose largest value is 1.05 times the smallest. Beside that of the B that it replaces, the guest's mean stiffness is 6% lower in r²SCAN, 7% lower in HSE06 and 11% lower in PBEsol. In every method the change of mass alone scatters more than that of the bonds. The lowest resonance is at 7.3 THz in r²SCAN, 7.3 THz in HSE06 and 6.9 THz in PBEsol.", "structure": {"host": {"cell_in_Å": {"r²SCAN": {"a": 3.613}, "HSE06": {"a": 3.597}, "PBEsol": {"a": 3.607}}, "sites_in_r²SCAN": [["B", "4a", 0.0, 0.0, 0.0], ["N", "4c", 0.25, 0.25, 0.25]], "starting_structure": "a measured one from the Crystallography Open Database"}, "the_guest's_place_in_r²SCAN_as_fractions_of_the_cell": [0.0, 0.0, 0.0], "nearby_atoms_in_r²SCAN_in_Å_from_the_guest_with_x_along_a_and_y_in_the_plane_of_a_and_b": [["Co", 0.0, 0.0, 0.0], ["N", 1.05, 1.05, 1.05], ["N", -1.05, -1.05, 1.05], ["N", -1.05, 1.05, -1.05], ["N", 1.05, -1.05, -1.05], ["B", 1.83, 1.83, 0.03], ["B", -1.83, -1.83, 0.03], ["B", -1.83, 0.03, -1.83], ["B", -0.03, 1.83, -1.83], ["B", 1.83, 0.03, 1.83], ["B", -0.03, -1.83, 1.83], ["B", 1.83, -1.83, -0.03], ["B", 0.03, -1.83, -1.83], ["B", 1.83, -0.03, -1.83], ["B", -1.83, 1.83, -0.03], ["B", -1.83, -0.03, 1.83], ["B", 0.03, 1.83, 1.83]]}, "notes": {"on all the methods": ["These values are for this defect alone, spread at random, with no clusters or precipitates. The higher concentrations may be far more than the crystal can dissolve.", "A charged defect comes with free carriers or with other defects that balance its charge, and their own scattering is left out, as is any heat that carriers conduct. For a shallow dopant, the free carriers can scatter more than the dopant does.", "The charge's pull on the ions is included only within the supercell. In 16 tests in r²SCAN, carrying it on to 11 Å by Coulomb's law typically raised the added resistivity by about 10% (from −4 to +21%), so it's probably a little low here, unless other charges screen that pull. The rates at the lowest frequencies typically rose by half, and at most nearly threefold, while some others fell. In 56 more tests it moved the lowest resonance by over 10% in about a tenth, and at most by a factor of two.", "Scattering by the defect's spin, or by its hopping between equivalent distortions, is left out.", "Spin–orbit coupling is left out.", "In r²SCAN, the added resistivity at 1e20 per cm³ changes by 1.7% without the finest mesh of wavevectors, by relaxation times, and by 1.8% if the second neighbours' own force constants come from the strain alone.", "The pure crystal's own force constants and scattering rates were calculated once beforehand, in 86 core-hours, which the runs below leave out.", "VASP prints its BRMIX warning once in a charged cell's first, rough run, since that starts from neutral atoms' density. That one is harmless."], "on PBEsol": ["Left free, it lost some of the symmetry of r²SCAN's structure in the small supercell, but gained under 1 meV by that. The single k-point lacks that symmetry too and is the likely cause, so it was relaxed again with the symmetry held, and that is the structure used. "]}, "run_times": ["r²SCAN relaxation in VASP, 2 runs (64 to 216 atoms): 271 to 1,028 s each on 32 vCPUs (AMD EPYC).", "r²SCAN relaxation in VASP (64 atoms): 61 s on 16 vCPUs (AMD EPYC).", "r²SCAN force constants in VASP (64 atoms): 813 s on 16 vCPUs (Intel Xeon).", "the change in the force constants, and the supercell's stability, 4 runs: 1 to 2 s each on 4 vCPUs (AMD EPYC).", "r²SCAN force constants in VASP, 2 runs (216 atoms): 1,424 to 1,569 s each on 32 vCPUs (AMD EPYC, Intel Xeon).", "the T-matrix, and the Boltzmann equation in phono3py, 3 runs: 277 to 399 s each on 16 vCPUs (AMD EPYC).", "the scattering's phase shifts, for any resonances, 3 runs: 98 to 108 s each on 16 vCPUs (AMD EPYC).", "HSE06 relaxation in VASP (64 atoms): 282 s on 16 vCPUs (Intel Xeon).", "HSE06 single point, with the orbitals' phases, in VASP (64 atoms): 159 s on 16 vCPUs (Intel Xeon).", "HSE06 force constants in VASP (64 atoms): 1,610 s on 16 vCPUs (Intel Xeon).", "PBEsol relaxation in VASP, 2 runs (64 atoms): 70 to 82 s each on 16 vCPUs (Intel Xeon).", "PBEsol force constants in VASP (64 atoms): 291 s on 16 vCPUs (Intel Xeon)."]}